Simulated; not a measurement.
{"series": "The hops that limit the travel of guests between the sites in 4H-SiC, at the charge -1", "what_changes": "the guest", "about": "These values are gathered from the members' own records, and the series may have further members that aren't given here. A pair of members is compared in the methods that have both. The methods disagree on it if two put it in opposite orders, each by more than any stated margin, and it's otherwise too close to tell if one is within that margin. Signs are counted likewise. A percentage is null where the mean size is within the margin. Agreement between methods doesn't show that they're right.", "quantities": [{"quantity": "the migration volume, in Å³", "methods_and_checks": ["Plane-wave PAW DFT, from supercells' stresses, with each method on its own lattice. This kind missed its check against measurements. The main methods missed five measured migration volumes, all small, by 93% of their mean size on average. Only one was in a host with a gap, germanium, where r²SCAN has the right sign but over twice the size. No saddle's anisotropy was checked. A migration volume can depend on the supercell's size, mostly in oxides and Ge. In r²SCAN a larger supercell changed 13 of 77 migration volumes by over 10% and 0.5 Å³, with a median of 19% among those. Ten of them were among the 32 in oxides, and two among the five in Ge."], "members": [{"member": "an interstitial Au", "note": "The atom that moves most is Si. In its lowest form the added Au has taken a site of Si, and the atom between the sites is the Si that it ousted.", "r²SCAN": 4.0, "PBEsol": 3.7}, {"member": "an interstitial Cl", "note": "The atom that moves most is Si.", "r²SCAN": 1.3, "HSE06": 1.2, "PBEsol": 1.3}, {"member": "an interstitial F", "r²SCAN": 4.9, "HSE06": 5.0, "PBEsol": 4.6}, {"member": "an interstitial H", "r²SCAN": 2.6, "HSE06": 2.6, "PBEsol": 2.2}, {"member": "an interstitial N", "r²SCAN": 1.4, "HSE06": 1.2, "PBEsol": 1.2}, {"member": "an interstitial P", "note": "In its lowest form the added P has taken a site of C, and the lattice nearby has made room for the C that it ousted."}]}]}